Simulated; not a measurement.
{"formula": "CeCoSiN", "space_group": "P4/nmm", "property": "relaxed structure and formation energy", "method": {"name": "r²SCAN", "program": "dft", "known_error": "On compounds other than oxides and halides in our tests, it missed measured formation enthalpies by 0.06 eV per atom and volumes by 1.6% on average. Its competing phases and elements may have used any of our builds. Put on one zero, their energies agreed within 0.13 meV per atom in nine of ten, but about one magnetic run in fifty ended in another state."}, "notes": ["A learned potential took the relaxation's first steps, and DFT finished it. No distortion of lower symmetry was looked for, except any that an order of spins or orbitals brings, so the crystal may be unstable against one.", "The hull is built from a list of measured and predicted phases of these elements, in the same method. Most of those were relaxed by a learned potential and then loosely by DFT, which in a few left the potential's cell as it was.", "In our tests the cohesive energies of 22 transition metals missed by 0.4 eV per atom on average, and a compound carries its elements' errors in proportion.", "The states at the Fermi level are averaged over about 0.1 eV.", "Our list of phases has no other structure of this formula, so none was compared.", "r²SCAN leaves the 4f electron of trivalent Ce at the Fermi level, which can make an insulator a metal. A partly filled 4f shell has several states in r²SCAN, and a calculation can end in one that is up to 0.1 eV per atom above the lowest.", "r²SCAN can give a metal moments that are too large, or that the real one lacks, and can choose the wrong order.", "The moment on Ce is the spin alone, without the orbital moment, which opposes the spin and is usually larger."], "structure": {"origin_choice": 2, "cell": {"a": 3.758, "c": 8.054}, "sites": [["Ce", "2c", 0.25, 0.25, 0.3355], ["Co", "2a", 0.75, 0.25, 0], ["Si", "2c", 0.25, 0.25, 0.8525], ["N", "2c", 0.25, 0.25, 0.6307]], "relaxed_in": "r²SCAN", "before_relaxation": {"source": "a calculated one from the Alexandria database", "space_group": "P4/nmm", "origin_choice": 2, "cell": {"a": 3.757, "c": 8.055}, "sites": [["Ce", "2c", 0.25, 0.25, 0.3364], ["Co", "2a", 0.75, 0.25, 0], ["Si", "2c", 0.25, 0.25, 0.8494], ["N", "2c", 0.25, 0.25, 0.6267]]}}, "values": {"formation_energy_eV_per_atom": -1.155, "energy_above_hull_meV_per_atom": 0, "cohesive_energy_eV_per_atom": 5.69, "band_gap_eV": 0.0, "states_at_fermi_level_per_eV_per_atom": 0.48, "unenhanced_sommerfeld_coefficient_mJ_per_K2_per_mol_of_atoms": 1.14, "density_g_per_cm3": 7.04, "volume_Å3_per_atom": 14.22, "magnetic_order": "antiferromagnetic", "kind_of_order_is_decided_in_this_method": true, "net_moment_μB_per_formula_unit": 0.0, "dimensions_of_bonding": 3, "is_polar": false, "nearest_neighbours_Å": {"Si–N": 1.79, "Co–Si": 2.22, "Ce–N": 2.38}, "neighbours": {"Ce": "5 N (1 at 2.38 and 4 at 2.67 Å), 4 Si at 3.06 Å, 4 Co at 3.29 Å and 8 Ce (4 at 3.75 and 4 at 3.76 Å)", "Co": "4 Si at 2.22 Å, 4 Co at 2.66 Å and 4 Ce at 3.29 Å", "Si": "1 N at 1.79 Å, 4 Co at 2.22 Å and 4 Ce at 3.06 Å", "N": "1 Si at 1.79 Å and 5 Ce (1 at 2.38 and 4 at 2.67 Å) [NSiCe₅ octahedron, uneven bonds, angles 84 to 96°]"}, "shortest_distances_of_other_pairs_Å": {"Si–Si": 3.57}, "lowest_mixture_of_other_formulas": [{"formula": "CeN", "space_group": "Fm-3m", "share_of_atoms": 0.5, "formation_energy_eV_per_atom": -1.7, "structure_is_from": "the Materials Project"}, {"formula": "CoSi", "space_group": "P2_13", "share_of_atoms": 0.5, "formation_energy_eV_per_atom": -0.479, "structure_is_from": "the Materials Project"}], "energy_above_that_mixture_meV_per_atom": -66}, "notes_on_the_results": {"notes": ["Through its 5 N, Ce shares edges with 8 Ce, and corners with 4 Ce (Ce–N–Ce 168°). That count leaves out Co and Si.", "The formation energy is relative to fcc Ce, ferromagnetic fcc Co (lower in r²SCAN than its usual form), diamond Si and N₂ molecules.", "The relaxed crystal is itself among the listed phases, one from Alexandria."]}, "run_times": {"relaxation_and_ground_state": ["The learned potential PET-OMat, first guess at the structure, which DFT may not use (8 atoms): 16 s on 4 vCPUs (Intel Xeon).", "r²SCAN single point, 11 runs: from 11 s (8 atoms, 294 k-points, light settings) to 40 s (8 atoms, 768 k-points, spin-polarised) on 4 vCPUs (Intel Xeon), summing to 4.4 min.", "r²SCAN single point, 3 runs (16 atoms, spin-polarised): from 5 s (150 k-points, light settings) to 27 s (392 k-points) on 16 vCPUs, summing to 50 s.", "r²SCAN relaxation, 2 runs (spin-polarised): 8 s (8 atoms, 384 k-points, 7 steps) and 30 s (16 atoms, 196 k-points, 5 steps) on 16 vCPUs.", "r²SCAN single point with band energies (16 atoms, 392 k-points, bands at 124 k-points, spin-polarised): 17 s on 16 vCPUs (AMD EPYC).", "Together these used 47 vCPU-minutes."]}}